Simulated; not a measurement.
{"formula": "Co2FeO4", "space_group": "P4_122", "property": "band gap", "method": {"name": "HSE06, without phonons or spin–orbit coupling", "program": "dft", "known_error": "In our tests on 44 magnetic insulators of 3d metals, HSE06 missed the measured gap, mostly an edge of absorption, by 0.7 eV on average, and was usually too wide."}, "notes": ["Those differ slightly, which adds to the error of any difference between the runs, and can by itself fail a check.", "The least direct gap is taken within one spin.", "HSE06's band edges were sought on its k-mesh, at points where the ground state's bands lie at or near their edges, and where its own levels pointed to a narrower gap. So a place that symmetry doesn't fix is usually taken from those bands, and is only rough.", "Excitations within a partly filled d shell can absorb light far below this gap.", "Coordinates of k are in the reciprocal axes of the conventional cell.", "The remaining notes are on the crystal's structure and ground state.", "r²SCAN+U can choose the wrong magnetic order, or give one to a crystal that really has none."], "values": {"band_gap_eV": 2.66, "gap_type": "between opposite spins", "valence_top_at": "near k = (0.15, 0.15, 0)", "conduction_bottom_at": "Γ", "least_direct_gap_eV": 3.26, "least_direct_gap_at": "Γ", "sizes_of_the_largest_moments_within_atomic_spheres_μB": {"Fe": 4.03, "Co": 2.47, "O": 0.15}}, "structure": {"cell": {"a": 5.852, "c": 8.244}, "sites": [["Co", "4a", 0, 0.2435, 0], ["Co", "4c", 0.2477, 0.2477, 0.375], ["Fe", "4b", 0.5, 0.2423, 0], ["O", "8d", 0.0198, 0.2392, 0.7671], ["O", "8d", 0.2405, 0.4717, 0.9946]], "relaxed_in": "r²SCAN+U (U = 2.3 eV on Co and 2.5 eV on Fe)", "starting_structure": "a calculated one from the Open Quantum Materials Database"}, "ground_state": {"method": "r²SCAN+U", "program": "dft", "energy_above_hull_meV_per_atom": 18, "band_gap_eV": 1.82, "magnetic_order": "ferrimagnetic"}, "notes_on_the_results": {"notes": ["The valence top is in the majority spin, and the conduction bottom in the other.", "At their nearest, the two edges' k-points lie 0.23 Å⁻¹ apart.", "The remaining notes are on the crystal's structure and ground state.", "In r²SCAN+U, the closest state found with a higher spin on some of its Co lies 478 meV per such Co above the ground state. The balance between spin states depends strongly on the U, so the real crystal may be in another.", "Its low-spin Co has almost no moment, but its two spins fill different mixtures of the d orbitals. This method can give that near a spin crossover, and it may not be real.", "Its competing phases had fewer starts in their searches, so one with Co may have a lower state too, which would raise the energy above the hull."]}, "run_times": {"this_property": ["HSE06 single point with band energies (28 atoms, 32 k-points, bands at 4 k-points, spin-polarised): 4.2 min on 16 vCPUs (Intel Xeon).", "PBEsol+U single point (28 atoms, 8 k-points, spin-polarised): 15 s on 4 vCPUs (Intel Xeon).", "PBEsol+U single point (28 atoms, 8 k-points, spin-polarised): 8 s on 16 vCPUs (Intel Xeon).", "PBEsol+U search for the lowest filling of the orbitals (28 atoms, 8 k-points, spin-polarised, light settings): 8.9 min on 4 vCPUs (Intel Xeon).", "HSE06 single point with band energies (28 atoms, 32 k-points, bands at 4 k-points, spin-polarised): 11 min on 16 vCPUs (Intel Xeon).", "Together these used 4.8 vCPU-hours."]}}